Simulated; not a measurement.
{"material": "amorphous La₄₆Hf₃₈Si₁₆ oxynitride with 6% N", "family": "amorphous high-κ oxides", "design": {"base": "La", "second": "Hf", "second_percent": 38, "third": "Si", "third_percent": 16, "fourth": null, "fourth_percent": 0, "nitrogen": 6}, "nominal_atomic_percent": {"Hf": 13.98, "La": 16.92, "N": 3.79, "O": 59.42, "Si": 5.89}, "method": "The learned potential PET-MAD-S 1.6 cooled 6 melts of about 100 atoms (starting temperature 4300 to 4500 K) at 94 to 99 K/ps, with its pressure corrected to DFT's, to 45% of their starting temperature, and then to 300 K in a few ps. r²SCAN+rVV10 then relaxed each glass's atoms and volume at 0 K. Springs kept the hot anions from pairing. So fast a quench leaves more disorder than a real glass has, and the composition may really crystallise or unmix. VASP then calculated the cells in r²SCAN+rVV10 at one k-point, without spin. A cell counts as relaxed if no force is over 0.15 eV/Å. A learned potential proposes how the ions follow a strain or a field, and directions in which it slides are pinned. That can leave one cell's modulus a fifth too high. The moduli are Voigt's averages, an upper bound. Neighbours are counted within 1.32 times the cation's usual distance to its three nearest anions, and their means are over the cations. The mean bond length averages each kind of bond's median. The formation energy is from the elements' crystals and molecules, whose runs had their own cutoff and k-meshes, with no correction. The electrons' responses are plain r²SCAN's. The spectrum is of independent electrons on a finer mesh, with the empty bands raised by HSE06's shift. Tauc's line is fitted where α is 30,000 to 200,000 per cm, and no gap is given where it ends well below the cells' lowest transitions. The index is at 633 nm, from ε∞ in a finite field, with that spectrum's dispersion.", "check_against_measurements": {"summary": "Against measurements on dense films and bulk glasses of oxides and oxynitrides, this method's mean error, and its root-mean-square error in a change, were: density 1% low and 5% (45 cases); Young's modulus 18% low and 21% (29 cases); index 1% high and 3% (34 cases); dielectric constant κ 3% low and 37% (76 cases); Tauc gap 13% low and 23% (31 cases, and 1 with no value). Over amorphous materials of all sorts, they were 1% high and 2% for 50 bond lengths, and 1% high and 13% for 53 coordination numbers. No formation energy or thermal conductivity was compared.", "properties": {"density": {"bar": "met", "least_change_taken_as_resolved": "12%"}, "Young's modulus": {"bar": "missed, with an error in a change of 21% (23% among films), against a bar of 11% and 64% for predicting no change", "least_change_taken_as_resolved": "26%"}, "refractive index": {"bar": "missed, with an error in a change of 4.1% among films, against a bar of 3.5% and 19% for predicting no change", "least_change_taken_as_resolved": "7%"}, "dielectric constant κ": {"bar": "missed, with an error in a change of 37% (45% among films), against a bar of 15% and 90% for predicting no change", "least_change_taken_as_resolved": "57%"}, "Tauc gap": {"bar": "missed, with an error in a change of 23%, against a bar of 9% and 39% for predicting no change", "least_change_taken_as_resolved": "26%"}, "mean bond length": {"bar": "missed, with an error in a change of 2.7% among films, against a bar of 2% and 22% for predicting no change", "least_change_taken_as_resolved": "4%"}, "mean coordination number": {"bar": "missed, with an error in a change of 13% (15% among films), against a bar of 10% and 69% for predicting no change", "least_change_taken_as_resolved": "17%"}}}, "known_limit": "In the comparison with measurements, five of nine films with much La or Zr had a calculated κ of 1.6 to 1.8 times the measured one, though two of LaLuO₃ had a third too little. So a rise in κ that comes from adding either may not be real.", "density_g_per_cm3": {"mean": 6.853, "standard_error": 0.052, "cells": 6}, "youngs_modulus_gpa": {"mean": 96.378, "standard_error": 5.027, "cells": 6}, "refractive_index": {"mean": 2.017, "standard_error": 0.007, "cells": 4}, "static_dielectric_constant": {"mean": 19.254, "standard_error": 0.743, "cells": 4}, "tauc_gap_ev": {"mean": 4.711, "standard_error": 0.137, "cells": 4}, "mean_coordination": {"mean": 6.154, "standard_error": 0.058, "cells": 6}, "mean_bond_length_angstrom": {"mean": 2.269, "standard_error": 0.005, "cells": 6}, "formation_energy_ev_per_atom": {"mean": -3.52, "standard_error": 0.01, "cells": 6}, "reuss_lower_bound_on_youngs_modulus_gpa": 86.642, "neighbours": {"Hf": {"N": {"number": 0.452, "median_distance_angstrom": 2.15}, "O": {"number": 5.429, "median_distance_angstrom": 2.086}}, "La": {"N": {"number": 0.307, "median_distance_angstrom": 2.58}, "O": {"number": 6.842, "median_distance_angstrom": 2.512}}, "N": {"Hf": {"number": 1.652, "median_distance_angstrom": 2.15}, "La": {"number": 1.348, "median_distance_angstrom": 2.58}, "Si": {"number": 0.826, "median_distance_angstrom": 1.699}}, "O": {"Hf": {"number": 1.277, "median_distance_angstrom": 2.086}, "La": {"number": 1.936, "median_distance_angstrom": 2.512}, "Si": {"number": 0.35, "median_distance_angstrom": 1.637}}, "Si": {"N": {"number": 0.528, "median_distance_angstrom": 1.699}, "O": {"number": 3.472, "median_distance_angstrom": 1.637}}}, "spectrum": {"note": "Near and below the gap it includes the defect states that so fast a quench leaves.", "photon_energy_ev": [3.7, 4.2, 4.7, 5.2, 5.7, 6.2, 6.7, 7.2, 7.7], "epsilon_2": [0.0, 0.014, 0.038, 0.226, 0.617, 1.284, 2.441, 3.616, 4.212]}, "notes_on_the_results": {"remarks": ["HSE06's highest filled and lowest empty levels at Γ, which may be a defect's, lie 4.77, 3.96, 4.48, 4.31 eV apart in the cells. It puts the six levels on each side of the gap 1.03 eV further apart, on average, than r²SCAN does.", "Tauc's line is fitted to the cells' mean r²SCAN spectrum of independent electrons, raised by that much, where α is 30,000 to 200,000 cm⁻¹. α first reaches 10,000 cm⁻¹ at 5.00 eV and 100,000 cm⁻¹ at 5.90 eV.", "The cells' own indices are 2.036, 2.002, 2.014, 2.016, and those cells' mean density is 6.862 g/cm³."]}, "run_times": ["melt and quench on the learned potential PET-MAD-S 1.6 (with VASP's single points, to correct its pressure), 6 runs (98 to 103 atoms): 4,159 to 6,564 s each on 4 vCPUs (Intel Xeon).", "r²SCAN+rVV10 relaxation in VASP, 6 runs (98 to 103 atoms): 462 to 8,015 s each on 16 vCPUs (AMD EPYC, Intel Xeon).", "r²SCAN response to a field in VASP, 4 runs (98 to 103 atoms): 1,988 to 4,349 s each on 16 vCPUs (AMD EPYC, Intel Xeon).", "r²SCAN+rVV10 force constants in VASP, 4 runs (98 to 103 atoms): 1,110 to 2,280 s each on 16 vCPUs (AMD EPYC).", "r²SCAN+rVV10 elastic constants in VASP, 6 runs (98 to 103 atoms): 1,207 to 3,556 s each on 16 vCPUs (AMD EPYC, Intel Xeon).", "HSE06 levels in VASP, 4 runs (98 to 103 atoms): 439 to 663 s each on 16 vCPUs (AMD EPYC, Intel Xeon).", "r²SCAN optical spectrum in VASP, 4 runs (98 to 103 atoms): 822 to 1,554 s each on 16 vCPUs (AMD EPYC, Intel Xeon)."]}